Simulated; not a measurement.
{"material": "amorphous SiO₂/largely crystalline HfO₂ with an oxide layer of 75% Hg and 25% Ta", "family": "dipole layers between amorphous silica and largely crystalline hafnia", "design": {"dopant": "Hg", "codopant": "Ta", "share": 25}, "added_cations_1e14_per_cm2": {"Hg": 5.44, "Ta": 1.81}, "method": "Learned potentials made this structure. NEP89 quenched the two films, and PET-MAD relaxed them, and then, with every mass set to 25 u, melted the middle of the stack at 5000 K, held it at 3200 K for 4.5 ps, cooled it to 1400 K in 9 ps and then to 100 K, and relaxed it. r²SCAN at 500 eV (PAW, Γ point, dipole correction) then relaxed it for up to 12 steps, towards 0.12 eV/Å. Atoms tagged 0 stayed where the potentials put them, and those tagged 2 moved as one body. The undoped stacks' and crystalline oxides' values were calculated beforehand in the DFT code, with the same PAW files. A threshold shift is the vacuum step of a blank, which is the same stack with a layer of HfO₂, less this stack's.", "check_against_measurements": "This method missed its check: for six elements, differences between mean shifts were 0.32 V off, where 0.25 was allowed and predicting no change gives 0.44. That supports a large change's direction, and not its size. The other quantities are unchecked. No measured shift was compared for Hg.", "limits": "There is no silicon channel, gate metal or fixed charge, and the layer was put at the interface by hand. The potentials have no explicit long-range electrostatics. PET-MAD's energies favour large dipoles more than r²SCAN's do, so it probably exaggerates differences between layers. The slab's free faces can set its gap. The melt's height is fixed by an assumed volume for each oxide, which the added thickness mostly repeats.", "note": "This is one small glass. Its step scatters from glass to glass by 0.6 to 1.2 V, depending on the layer, so only the mean of many is a prediction. A state's shares are as the DFT code divides it among the atoms, and another division would give other shares.", "zero_of_the_shifts": "The blank only adds HfO₂ to HfO₂, which should shift nothing, yet its vacuum step lies 0.26 ± 0.05 V from that of the stack with no layer, for an unknown cause. So the zero of these shifts is unsure by about that much, and those from the blank were mostly more negative than the measured ones.", "r2SCAN": {"vacuum_step_hafnia_less_silica_eV": -0.439, "slab_gap_eV": 1.959, "highest_filled_state_shares": {"O": 0.95, "Si": 0.0, "Hf": 0.05, "Hg": 0.0, "Ta": 0.0}, "lowest_empty_state_shares": {"O": 0.48, "Si": 0.03, "Hf": 0.01, "Hg": 0.47, "Ta": 0.01}, "threshold_shift_V": -1.18, "largest_force_left_eV_per_angstrom": 0.789, "dopants": {"Hg": {"effective_coordination_number": 2.69, "oxygen_bond_angstrom": 2.122, "share_of_its_oxygens_on_Si": 0.53, "share_of_its_oxygens_on_Hf": 0.47}, "Ta": {"effective_coordination_number": 4.84, "oxygen_bond_angstrom": 1.919, "share_of_its_oxygens_on_Si": 0.1, "share_of_its_oxygens_on_Hf": 0.7}}, "Si_O_Si_bridges": 42, "oxygens_on_one_Si": 12, "O_O_bonds": 0}, "structure_from_the_learned_potentials": {"cell_angstrom": [10.5, 10.5, 30.0], "elements": "O O O O O O Si Si O Si Si O Si Si O O O Si O O O O O Si O Si O O O O O O Si O O Si Si Si O Si O O O O Si O O O Si O O Si Si Si O Si O O O Si O Si O O O Si O O O Si O O O Hf O Hf O O Hf O O O O O Hf Hf O O O O O O Hf O Hf O O O O Hf O O O O O O Hf Hf Hf Hf O O Hf O O O Hf Hf O O O Hf O O O Hf Hf Hf O Hf O O O Hf Hf O O Hf O O O O O Hf Hg Hg O O O O O O Ta O Ta Hg O O Hg Hg O O Hg", "tags": "0100101101011100000011111000011001011101100101010000111000100011111111112112211222121222121121121111222111121211222221222121222221211211121121111111111111111111111", "positions_angstrom": [[6.141, 8.973, 7.789], [7.289, 5.777, 10.654], [9.391, 1.949, 9.549], [10.166, 5.298, 6.743], [0.86, 7.618, 10.335], [6.963, 2.756, 8.901], [8.358, 3.172, 9.603], [2.003, 6.702, 14.414], [1.742, 6.793, 5.971], [4.382, 8.682, 10.941], [8.683, 5.002, 7.349], [8.818, 0.287, 11.644], [7.742, 7.605, 16.962], [3.542, 9.24, 15.343], [5.403, 3.307, 6.943], [3.148, 7.397, 8.148], [1.824, 9.548, 8.472], [3.17, 6.574, 6.743], [3.683, 3.306, 8.921], [4.172, 9.455, 9.538], [4.421, 9.841, 12.069], [7.137, 9.398, 13.309], [9.909, 1.905, 16.488], [3.42, 4.088, 10.443], [5.538, 7.549, 10.634], [0.199, 6.823, 6.493], [8.494, 9.266, 7.065], [4.538, 7.1, 6.014], [6.724, 8.22, 5.494], [3.151, 3.003, 11.623], [7.126, 4.665, 12.941], [7.877, 6.436, 7.127], [0.592, 8.653, 9.059], [2.237, 5.258, 10.441], [10.077, 9.801, 9.542], [9.02, 0.407, 10.041], [1.928, 6.716, 11.186], [6.607, 8.462, 14.525], [7.638, 0.006, 9.303], [7.11, 5.348, 14.369], [5.038, 8.7, 14.865], [3.407, 5.007, 6.994], [8.854, 4.558, 8.922], [9.622, 5.32, 12.074], [5.357, 8.448, 6.432], [6.389, 4.294, 17.45], [4.016, 9.436, 6.774], [3.256, 5.832, 15.049], [8.147, 7.855, 6.283], [7.968, 3.675, 6.663], [6.979, 1.038, 6.956], [7.304, 10.127, 7.776], [9.809, 5.66, 15.942], [5.727, 5.966, 10.31], [6.914, 6.944, 14.108], [4.506, 4.257, 7.91], [0.11, 7.644, 7.895], [5.345, 5.358, 8.824], [5.738, 4.666, 14.941], [3.329, 9.028, 8.222], [9.567, 7.525, 5.515], [6.842, 2.643, 7.291], [8.157, 3.349, 11.162], [9.035, 0.38, 14.288], [3.174, 7.695, 11.292], [7.991, 0.287, 13.044], [4.7, 4.941, 11.12], [0.584, 6.191, 15.052], [5.04, 3.368, 19.296], [8.123, 4.862, 11.715], [1.728, 6.371, 12.801], [6.98, 0.996, 16.454], [10.194, 3.729, 24.505], [3.178, 9.447, 18.966], [10.175, 5.482, 20.829], [10.192, 10.419, 22.979], [4.942, 9.301, 22.692], [6.663, 0.219, 20.912], [4.83, 6.898, 20.33], [4.942, 6.579, 22.493], [4.943, 4.049, 22.683], [6.69, 3.73, 24.502], [3.218, 0.195, 20.775], [8.442, 9.304, 22.686], [3.112, 4.189, 19.172], [6.692, 5.168, 22.973], [10.195, 6.535, 24.444], [10.19, 1.286, 24.456], [6.842, 2.678, 20.677], [1.441, 9.299, 22.688], [1.453, 5.488, 18.965], [1.775, 2.881, 13.986], [1.441, 7.827, 24.076], [3.112, 2.726, 20.635], [4.877, 5.434, 16.658], [8.443, 4.054, 22.69], [9.166, 6.95, 16.646], [8.422, 5.448, 18.969], [10.332, 4.583, 16.999], [6.578, 9.561, 19.3], [4.95, 1.328, 22.495], [8.442, 6.582, 22.49], [3.189, 8.975, 24.507], [4.969, 8.397, 18.902], [3.147, 7.996, 20.572], [10.25, 2.738, 20.553], [4.929, 1.687, 20.461], [1.442, 2.58, 24.081], [8.366, 6.87, 20.384], [4.942, 7.828, 24.079], [5.022, 0.465, 18.848], [6.376, 6.776, 16.752], [10.194, 5.166, 22.973], [3.193, 6.533, 24.448], [1.447, 6.576, 22.49], [10.19, 8.976, 24.503], [3.192, 10.413, 22.978], [10.344, 9.553, 18.919], [6.692, 6.536, 24.447], [6.693, 8.977, 24.505], [8.443, 1.334, 22.495], [1.454, 1.577, 20.344], [1.444, 4.047, 22.686], [6.682, 8.008, 20.694], [3.194, 3.727, 24.503], [3.193, 5.165, 22.974], [8.441, 7.832, 24.075], [4.944, 2.582, 24.077], [3.195, 1.285, 24.448], [8.554, 1.55, 20.387], [1.438, 1.327, 22.498], [7.51, 8.841, 15.865], [1.47, 0.29, 18.795], [6.692, 10.42, 22.98], [10.25, 4.244, 19.073], [8.388, 0.164, 18.923], [3.24, 5.444, 20.857], [8.443, 2.581, 24.082], [7.909, 8.143, 18.482], [10.243, 0.184, 20.787], [6.697, 1.287, 24.456], [1.456, 2.985, 18.694], [6.563, 5.424, 20.691], [1.385, 6.909, 20.342], [5.288, 2.143, 16.838], [0.349, 3.989, 13.002], [9.856, 9.675, 16.987], [3.371, 9.352, 16.917], [3.444, 0.292, 14.708], [8.564, 5.053, 15.051], [6.932, 1.52, 13.084], [2.399, 8.266, 14.653], [8.818, 0.526, 16.186], [10.016, 8.0, 20.292], [6.94, 4.078, 19.23], [1.434, 2.867, 16.224], [1.466, 8.281, 18.779], [3.704, 3.626, 16.991], [3.815, 4.118, 13.586], [2.878, 0.926, 12.414], [8.468, 2.973, 18.832], [4.327, 5.848, 18.571], [5.271, 0.945, 14.005]]}, "structure_after_r2SCAN": {"cell_angstrom": [10.5, 10.5, 30.0], "elements": "O O O O O O Si Si O Si Si O Si Si O O O Si O O O O O Si O Si O O O O O O Si O O Si Si Si O Si O O O O Si O O O Si O O Si Si Si O Si O O O Si O Si O O O Si O O O Si O O O Hf O Hf O O Hf O O O O O Hf Hf O O O O O O Hf O Hf O O O O Hf O O O O O O Hf Hf Hf Hf O O Hf O O O Hf Hf O O O Hf O O O Hf Hf Hf O Hf O O O Hf Hf O O Hf O O O O O Hf Hg Hg O O O O O O Ta O Ta Hg O O Hg Hg O O Hg", "tags": "0100101101011100000011111000011001011101100101010000111000100011111111112112211222121222121121121111222111121211222221222121222221211211121121111111111111111111111", "positions_angstrom": [[6.141, 8.973, 7.789], [7.25, 5.697, 10.679], [9.391, 1.949, 9.549], [10.166, 5.298, 6.743], [0.905, 7.652, 10.339], [6.963, 2.756, 8.901], [8.357, 3.178, 9.628], [1.82, 7.029, 14.487], [1.742, 6.793, 5.971], [4.458, 8.603, 10.89], [8.683, 5.002, 7.349], [8.734, 0.349, 11.648], [7.516, 7.918, 16.949], [3.317, 9.561, 15.306], [5.403, 3.307, 6.943], [3.148, 7.397, 8.148], [1.824, 9.548, 8.472], [3.17, 6.574, 6.743], [3.683, 3.306, 8.921], [4.172, 9.455, 9.538], [4.68, 9.796, 11.946], [6.993, 9.537, 13.268], [9.496, 2.25, 16.437], [3.352, 4.066, 10.451], [5.554, 7.464, 10.561], [0.199, 6.823, 6.493], [8.494, 9.266, 7.065], [4.538, 7.1, 6.014], [6.724, 8.22, 5.494], [2.906, 2.856, 11.415], [7.024, 4.709, 13.018], [7.877, 6.436, 7.127], [0.592, 8.653, 9.059], [2.213, 5.28, 10.557], [10.077, 9.801, 9.542], [9.015, 0.41, 10.057], [1.932, 6.769, 11.258], [6.359, 8.668, 14.476], [7.638, 0.006, 9.303], [6.872, 5.576, 14.349], [4.802, 8.946, 14.836], [3.407, 5.007, 6.994], [8.854, 4.558, 8.922], [9.51, 5.405, 12.146], [5.357, 8.448, 6.432], [6.09, 4.585, 17.436], [4.016, 9.436, 6.774], [3.032, 6.284, 15.289], [8.147, 7.855, 6.283], [7.968, 3.675, 6.663], [6.979, 1.038, 6.956], [7.304, 10.127, 7.776], [9.581, 6.014, 15.95], [5.698, 5.866, 10.329], [6.586, 7.138, 14.006], [4.506, 4.257, 7.91], [0.11, 7.644, 7.895], [5.345, 5.358, 8.824], [5.469, 4.932, 14.936], [3.329, 9.028, 8.222], [9.567, 7.525, 5.515], [6.842, 2.643, 7.291], [8.169, 3.35, 11.199], [8.726, 0.67, 14.293], [3.219, 7.707, 11.33], [7.795, 0.439, 12.989], [4.669, 4.841, 11.114], [0.356, 6.525, 15.042], [4.714, 3.757, 19.328], [8.047, 4.842, 11.8], [1.661, 6.551, 12.873], [6.585, 1.221, 16.38], [9.864, 4.109, 24.478], [2.854, 9.791, 18.922], [9.842, 5.86, 20.805], [9.862, 10.799, 22.952], [4.612, 9.681, 22.665], [6.351, 0.589, 20.865], [4.519, 7.29, 20.328], [4.612, 6.959, 22.466], [4.613, 4.43, 22.656], [6.36, 4.11, 24.475], [2.895, 0.573, 20.737], [8.112, 9.684, 22.66], [2.796, 4.561, 19.164], [6.362, 5.548, 22.946], [9.865, 6.915, 24.418], [9.86, 1.666, 24.429], [6.53, 3.046, 20.652], [1.111, 9.68, 22.661], [1.134, 5.846, 18.96], [1.721, 3.303, 14.232], [1.111, 8.207, 24.049], [2.769, 3.103, 20.614], [4.595, 5.835, 16.697], [8.113, 4.434, 22.663], [8.971, 7.303, 16.684], [8.1, 5.818, 18.944], [10.055, 4.911, 16.998], [6.263, 9.938, 19.252], [4.62, 1.708, 22.468], [8.112, 6.962, 22.463], [2.859, 9.355, 24.48], [4.662, 8.768, 18.885], [2.825, 8.374, 20.535], [9.94, 3.107, 20.53], [4.596, 2.056, 20.444], [1.112, 2.96, 24.054], [8.045, 7.242, 20.367], [4.612, 8.208, 24.052], [4.706, 0.852, 18.811], [6.177, 7.054, 16.725], [9.864, 5.546, 22.946], [2.863, 6.913, 24.421], [1.117, 6.957, 22.463], [9.86, 9.357, 24.476], [2.862, 10.794, 22.951], [10.036, 9.903, 18.892], [6.361, 6.916, 24.42], [6.362, 9.358, 24.478], [8.113, 1.714, 22.468], [1.137, 1.928, 20.322], [1.114, 4.427, 22.659], [6.375, 8.396, 20.664], [2.863, 4.107, 24.476], [2.863, 5.545, 22.946], [8.111, 8.212, 24.048], [4.614, 2.962, 24.05], [2.865, 1.665, 24.421], [8.235, 1.915, 20.346], [1.108, 1.707, 22.471], [7.276, 9.087, 15.795], [1.154, 0.65, 18.747], [6.362, 10.8, 22.953], [9.913, 4.619, 19.077], [8.06, 0.558, 18.824], [2.918, 5.829, 20.83], [8.113, 2.961, 24.055], [7.611, 8.507, 18.454], [9.909, 0.551, 20.738], [6.367, 1.667, 24.428], [1.139, 3.332, 18.659], [6.242, 5.808, 20.665], [1.067, 7.276, 20.324], [4.968, 2.456, 16.868], [0.314, 4.271, 13.153], [9.56, 10.007, 16.96], [3.097, 9.613, 16.884], [3.293, 0.596, 14.715], [8.311, 5.423, 15.085], [6.684, 1.619, 12.87], [2.158, 8.621, 14.572], [8.461, 0.816, 16.188], [9.695, 8.368, 20.268], [6.619, 4.443, 19.219], [1.079, 3.084, 16.387], [1.144, 8.633, 18.746], [3.441, 3.998, 16.998], [3.639, 4.105, 14.177], [3.754, 1.058, 11.44], [8.16, 3.34, 18.815], [4.045, 6.223, 18.571], [5.09, 1.195, 14.013]]}, "run_times": ["melt and quench of 2 cells with the learned potential PET-MAD, 64 runs (163 atoms): 2,090 to 4,747 s each on 4 vCPUs (AMD EPYC, Intel Xeon).", "r²SCAN relaxation, 121 runs (163 atoms): 178 to 1,068 s each on 16 vCPUs (AMD EPYC, Intel Xeon).", "HSE06 single point, 3 runs (163 atoms): 569 to 988 s each on 16 vCPUs (AMD EPYC, Intel Xeon)."]}